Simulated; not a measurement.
{"formula": "CaNi4GeP2", "space_group": "P4/mmm", "property": "Bader charges", "method": {"name": "r²SCAN, with Bader's analysis of the density", "program": "our DFT code", "known_error": "In our tests on over 100 crystals, our DFT code's and VASP's mean charges of an element differed by 0.01 e in the median, and by about 0.3 e at most, in perchlorates, where our DFT code's match a calculation with all the electrons."}, "notes": ["A Bader charge is not an oxidation state: in a salt it's usually smaller, and in an alloy it also counts how the atoms share the space.", "Our own script averages the atoms' charges, and gives any maximum of the density on a bond between two like atoms of a non-metal or metalloid to those atoms.", "Electrons between the atoms, as in an electride, count as an atom's unless the density has a maximum there."], "values": {"mean_charges_e": {"Ca": 1.38, "Ni": -0.02, "Ge": 0.02, "P": -0.67}, "mean_basin_volumes_Å3": {"Ca": 11.8, "Ni": 12.4, "Ge": 14.4, "P": 17.0}}, "structure": {"cell": {"a": 3.888, "c": 7.276}, "sites": [["Ca", "1a", 0, 0, 0], ["Ni", "4i", 0, 0.5, 0.3128], ["Ge", "1b", 0, 0, 0.5], ["P", "2h", 0.5, 0.5, 0.161]], "relaxed_in": "r²SCAN", "starting_structure": "a calculated one from the Alexandria database"}, "ground_state": {"method": "r²SCAN", "program": "our DFT code", "energy_above_hull_meV_per_atom": 57, "magnetic_order": "none"}, "run_times": {"this_property": ["Our DFT code, r²SCAN single point with Bader charges (8 atoms, 810 k-points): 27 s on 4 vCPUs (AMD EPYC)."]}}